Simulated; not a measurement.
{"formula": "MgRhGe", "space_group": "P4/nmm", "property": "orbital make-up of the electronic states", "method": {"name": "r²SCAN, with Löwdin's projections of the states", "program": "our DFT code", "known_error": "In our tests on 61 crystals, our DFT code and VASP agreed within 0.05 eV on a centre and 1 point on a share nine times in ten, but another choice of orbitals often changes a share by 10 to 60% of itself, and typically moves a centre by 0.1 eV, or by 0.3 for an early metal's d and 0.7 for a metal's p."}, "notes": ["Our DFT code projects the states on free atoms' orbitals, made orthogonal by Löwdin's method, and our own script averages over energy, so counts and shares are approximate.", "A shell's centre is the mean energy of the middle 80% of its filled states, over all its element's atoms, and its marks are the means around their 10% and 90% points. Its count includes its share of the bonds, so a formally empty shell has one too.", "Energies are from the Fermi level, and states are counted down to −12 eV, or −17 for Ge 4s and Ge 4p. A shell may have gaps between its marks, so its centre is a mean and needn't be a level. Weight in a distant band can pull a mark far out, and the centre too.", "Densities of states are of both spins, and are converged to about 5%, except beside narrow peaks and in dips. Those at the Fermi level are averaged over about 0.1 eV, so beside a steep edge they take in its tail.", "The rest of the states lies in shells that aren't named, such as most elements' outer s, or in no orbital, as between the atoms. Most metals' empty p shells aren't projected on, so their neighbours' counts and shares take in part of that weight."], "caution": "The crystal's structure or ground state is in some doubt; see the notes after the results.", "structure": {"origin_choice": 2, "cell": {"a": 4.057, "c": 6.173}, "sites": [["Mg", "2c", 0.25, 0.25, 0.3144], ["Rh", "2a", 0.75, 0.25, 0], ["Ge", "2c", 0.25, 0.25, 0.7608]], "relaxed_in": "r²SCAN", "starting_structure": "a calculated one from the Open Quantum Materials Database"}, "values": {"filled_shells": {"Rh 4d": {"electrons_per_atom": 8.5, "centre_eV": -3.24, "lower_mark_eV": -5.4, "upper_mark_eV": -1.6}, "Ge 4s": {"electrons_per_atom": 1.6, "centre_eV": -9.33, "lower_mark_eV": -10.6, "upper_mark_eV": -3.8}, "Ge 4p": {"electrons_per_atom": 3.4, "centre_eV": -3.66, "lower_mark_eV": -5.8, "upper_mark_eV": -1.0}}, "states_at_the_fermi_level_per_eV_per_atom": 0.4, "mean_states_per_eV_per_atom_in_ranges_from_the_fermi_level": {"−1.5 to 0 eV": 0.29, "−0.3 to 0 eV": 0.43, "0 to 0.3 eV": 0.52, "0 to 1.5 eV": 0.46}, "shares_at_the_fermi_level_percent": {"Ge 4p": 39, "Rh 4d": 35, "Ge 4s": 5, "the rest": 21}, "states_at_the_fermi_level_per_eV_per_atom_of_its_element": {"Rh 4d": 0.42, "Ge 4s": 0.062, "Ge 4p": 0.47}}, "ground_state": {"method": "r²SCAN", "program": "our DFT code", "energy_above_hull_meV_per_atom": 32, "magnetic_order": "none"}, "notes_on_the_results": {"notes": ["Within 1.5 eV of the Fermi level the density of states, per eV and atom and averaged over about 0.1 eV, is highest (0.62) at +0.30 eV. Within 1.5 eV of the Fermi level it is lowest (0.17) at −0.80 eV.", "The remaining notes are on the crystal's structure and ground state.", "The crystal lies 32 meV per atom above another structure of this formula, one from Alexandria in space group Pnma."]}, "run_times": {"this_property": ["Our DFT code, r²SCAN single point with density of states (6 atoms, 486 k-points, 2,816-point k-mesh for the density of states): 28 s on 4 vCPUs (Intel Xeon)."]}}